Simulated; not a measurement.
{"series": "the step X–H + H₂O → X–OH + H₂ (X is the site's own atom), at the dangling bonds in a stack of SiO₂ on the polar faces of 4H-SiC", "what_changes": "the site", "about": "These values are gathered from the members' own records, and the series may have further members that aren't given here. A pair of members is compared in the methods that have both. The methods disagree on it if two put it in opposite orders, each by more than any stated margin, and it's otherwise too close to tell if one is within that margin. Signs are counted likewise. A percentage is null where the mean size is within the margin. Agreement between methods doesn't show that they're right.", "quantities": [{"quantity": "the barrier from the start, in eV", "methods_and_checks": ["Plane-wave PAW DFT, with waves that fade out about a cutoff of 510 eV and end at 561, the one k-point (¼, ¼, ¼) and 0.01 eV of Gaussian smearing. A learned potential proposed each route, and r²SCAN and HSE06 each relaxed its ends and its elastic band, unless a member's note says otherwise. The other hybrids are single points on HSE06's path, and the other functionals on r²SCAN's. Each member has its own lowest route, so the partner atoms can differ, as well as what the series changes. A route has a start and an end. Each is this route's own local minimum, with the reactants or the products side by side, and their lowest form can lie well under it. Against 10 measured activation energies of H₂'s reaction with dangling bonds and of the H's loss, with zero-point terms, HSE06 was 0.35 eV off on average (16% of their size). That missed our marks, but beat predicting no change between like cases. The others' mean misses were: HISS 0.36 eV (17%), r²SCAN 0.39 eV (18%). At the Si and Ge of a channel, its barriers counted from H₂ in the gas were on average 0.33 eV too low (21%), and its energies to free an H atom 0.48 eV too high (18%). Some of the measured barriers count from H₂ dissolved in the oxide, which could move that first error by 0.1 eV (6%) either way. Those are all in Si, SiGe, SiC or SiO₂, and no other material's, passivant's or step's energy was checked."], "members": [{"member": "a dangling bond on C, backed by three Si, at H185, 0.8 Å into the 4H-SiC from interface 2, the C face, (000-1), of 4H-SiC under SiO₂", "HSE06": 6.41, "HISS": 6.77, "r²SCAN": 5.94, "r²SCAN+rVV10": 5.87, "RPBE": 6.19}, {"member": "a dangling bond on C, backed by three Si, at H186, 0.8 Å into the 4H-SiC from interface 2, the C face, (000-1), of 4H-SiC under SiO₂", "note": "In HSE06 the program warned that an end may lie above its minimum, which would make the barrier from it too low. In r²SCAN another route's start, with the reactants placed otherwise, lies 0.11 eV under this one's, so the barrier from there is that much higher.", "HSE06": 6.2, "HISS": 6.51, "r²SCAN": 6.02, "r²SCAN+rVV10": 5.98, "RPBE": 5.93}, {"member": "a dangling bond on C, backed by three Si, at H187, 0.8 Å into the 4H-SiC from interface 2, the C face, (000-1), of 4H-SiC under SiO₂", "note": "In HSE06 the program warned that an end may lie above its minimum, which would make the barrier from it too low. In HSE06 the path passes a well of at least 1.32 eV, so it is more than one step, and only one of its tops was climbed. In HSE06 the path dips at least 1.32 eV under its end on that side of the top, so the barrier from that dip is higher.", "HSE06": 4.32, "HISS": 4.67, "r²SCAN": 4.09, "r²SCAN+rVV10": 4.06, "RPBE": 3.83}, {"member": "a dangling bond on Si, backed by three C, at H183, 0.8 Å into the 4H-SiC from interface 1, the Si face, (0001), of 4H-SiC under SiO₂", "HSE06": 2.07, "HISS": 2.19, "r²SCAN": 1.92, "r²SCAN+rVV10": 1.89, "RPBE": 1.9}, {"member": "a dangling bond on Si, backed by three O, at H189, 4.6 Å into the amorphous SiO₂ from interface 1, the Si face, (0001), of 4H-SiC under SiO₂", "HSE06": 1.86, "HISS": 2.03, "r²SCAN": 1.81, "r²SCAN+rVV10": 1.83, "RPBE": 1.68}], "agreement": {"margin": 0.05, "all methods": {"on_each_member's_sign": {"agree": 5, "disagree": 0}, "on_each_pair's_order": {"agree": 9, "disagree": 1}}, "HISS against HSE06": {"on_each_member's_sign": {"agree": 5, "disagree": 0}, "on_each_pair's_order": {"agree": 10, "disagree": 0}, "mean_difference": 0.262, "mean_absolute_difference_as_percent_of_the_mean_size": 6.3, "mean_absolute_difference_in_changes_between_members_as_percent_of_their_mean_size": 5.0}, "r²SCAN against HSE06": {"on_each_member's_sign": {"agree": 5, "disagree": 0}, "on_each_pair's_order": {"agree": 9, "disagree": 1}, "mean_difference": -0.216, "mean_absolute_difference_as_percent_of_the_mean_size": 5.2, "mean_absolute_difference_in_changes_between_members_as_percent_of_their_mean_size": 7.0}, "r²SCAN+rVV10 against HSE06": {"on_each_member's_sign": {"agree": 5, "disagree": 0}, "on_each_pair's_order": {"agree": 9, "disagree": 1}, "mean_difference": -0.246, "mean_absolute_difference_as_percent_of_the_mean_size": 5.9, "mean_absolute_difference_in_changes_between_members_as_percent_of_their_mean_size": 8.3}, "RPBE against HSE06": {"on_each_member's_sign": {"agree": 5, "disagree": 0}, "on_each_pair's_order": {"agree": 10, "disagree": 0}, "mean_difference": -0.266, "mean_absolute_difference_as_percent_of_the_mean_size": 6.4, "mean_absolute_difference_in_changes_between_members_as_percent_of_their_mean_size": 5.5}}}, {"quantity": "the reverse barrier, in eV", "methods_and_checks": ["Plane-wave PAW DFT, with waves that fade out about a cutoff of 510 eV and end at 561, the one k-point (¼, ¼, ¼) and 0.01 eV of Gaussian smearing. A learned potential proposed each route, and r²SCAN and HSE06 each relaxed its ends and its elastic band, unless a member's note says otherwise. The other hybrids are single points on HSE06's path, and the other functionals on r²SCAN's. Each member has its own lowest route, so the partner atoms can differ, as well as what the series changes. A route has a start and an end. Each is this route's own local minimum, with the reactants or the products side by side, and their lowest form can lie well under it. Against 10 measured activation energies of H₂'s reaction with dangling bonds and of the H's loss, with zero-point terms, HSE06 was 0.35 eV off on average (16% of their size). That missed our marks, but beat predicting no change between like cases. The others' mean misses were: HISS 0.36 eV (17%), r²SCAN 0.39 eV (18%). At the Si and Ge of a channel, its barriers counted from H₂ in the gas were on average 0.33 eV too low (21%), and its energies to free an H atom 0.48 eV too high (18%). Some of the measured barriers count from H₂ dissolved in the oxide, which could move that first error by 0.1 eV (6%) either way. Those are all in Si, SiGe, SiC or SiO₂, and no other material's, passivant's or step's energy was checked."], "members": [{"member": "a dangling bond on C, backed by three Si, at H185, 0.8 Å into the 4H-SiC from interface 2, the C face, (000-1), of 4H-SiC under SiO₂", "HSE06": 4.0, "HISS": 4.3, "r²SCAN": 3.62, "r²SCAN+rVV10": 3.6, "RPBE": 3.8}, {"member": "a dangling bond on C, backed by three Si, at H186, 0.8 Å into the 4H-SiC from interface 2, the C face, (000-1), of 4H-SiC under SiO₂", "note": "In HSE06 the program warned that an end may lie above its minimum, which would make the barrier from it too low. In r²SCAN another route's start, with the reactants placed otherwise, lies 0.11 eV under this one's, so the barrier from there is that much higher.", "HSE06": 3.86, "HISS": 4.09, "r²SCAN": 3.67, "r²SCAN+rVV10": 3.65, "RPBE": 3.69}, {"member": "a dangling bond on C, backed by three Si, at H187, 0.8 Å into the 4H-SiC from interface 2, the C face, (000-1), of 4H-SiC under SiO₂", "note": "In HSE06 the program warned that an end may lie above its minimum, which would make the barrier from it too low. In HSE06 the path passes a well of at least 1.32 eV, so it is more than one step, and only one of its tops was climbed. In HSE06 the path dips at least 1.32 eV under its end on that side of the top, so the barrier from that dip is higher.", "HSE06": 1.99, "HISS": 2.22, "r²SCAN": 1.81, "r²SCAN+rVV10": 1.8, "RPBE": 1.72}, {"member": "a dangling bond on Si, backed by three C, at H183, 0.8 Å into the 4H-SiC from interface 1, the Si face, (0001), of 4H-SiC under SiO₂", "HSE06": 2.07, "HISS": 2.2, "r²SCAN": 2.0, "r²SCAN+rVV10": 1.98, "RPBE": 1.86}, {"member": "a dangling bond on Si, backed by three O, at H189, 4.6 Å into the amorphous SiO₂ from interface 1, the Si face, (0001), of 4H-SiC under SiO₂", "HSE06": 2.55, "HISS": 2.76, "r²SCAN": 2.57, "r²SCAN+rVV10": 2.57, "RPBE": 2.33}], "agreement": {"margin": 0.05, "all methods": {"on_each_member's_sign": {"agree": 5, "disagree": 0}, "on_each_pair's_order": {"agree": 8, "disagree": 0, "too_close_to_tell": 2}}, "HISS against HSE06": {"on_each_member's_sign": {"agree": 5, "disagree": 0}, "on_each_pair's_order": {"agree": 9, "disagree": 0, "too_close_to_tell": 1}, "mean_difference": 0.22, "mean_absolute_difference_as_percent_of_the_mean_size": 7.6, "mean_absolute_difference_in_changes_between_members_as_percent_of_their_mean_size": 6.2}, "r²SCAN against HSE06": {"on_each_member's_sign": {"agree": 5, "disagree": 0}, "on_each_pair's_order": {"agree": 9, "disagree": 0, "too_close_to_tell": 1}, "mean_difference": -0.16, "mean_absolute_difference_as_percent_of_the_mean_size": 5.8, "mean_absolute_difference_in_changes_between_members_as_percent_of_their_mean_size": 15.8}, "r²SCAN+rVV10 against HSE06": {"on_each_member's_sign": {"agree": 5, "disagree": 0}, "on_each_pair's_order": {"agree": 9, "disagree": 0, "too_close_to_tell": 1}, "mean_difference": -0.174, "mean_absolute_difference_as_percent_of_the_mean_size": 6.3, "mean_absolute_difference_in_changes_between_members_as_percent_of_their_mean_size": 16.5}, "RPBE against HSE06": {"on_each_member's_sign": {"agree": 5, "disagree": 0}, "on_each_pair's_order": {"agree": 10, "disagree": 0}, "mean_difference": -0.214, "mean_absolute_difference_as_percent_of_the_mean_size": 7.4, "mean_absolute_difference_in_changes_between_members_as_percent_of_their_mean_size": 3.8}}}, {"quantity": "the reaction energy, in eV", "methods_and_checks": ["Plane-wave PAW DFT, with waves that fade out about a cutoff of 510 eV and end at 561, the one k-point (¼, ¼, ¼) and 0.01 eV of Gaussian smearing. A learned potential proposed each route, and r²SCAN and HSE06 each relaxed its ends and its elastic band, unless a member's note says otherwise. The other hybrids are single points on HSE06's path, and the other functionals on r²SCAN's. Each member has its own lowest route, so the partner atoms can differ, as well as what the series changes. A route has a start and an end. Each is this route's own local minimum, with the reactants or the products side by side, and their lowest form can lie well under it. Against 10 measured activation energies of H₂'s reaction with dangling bonds and of the H's loss, with zero-point terms, HSE06 was 0.35 eV off on average (16% of their size). That missed our marks, but beat predicting no change between like cases. The others' mean misses were: HISS 0.36 eV (17%), r²SCAN 0.39 eV (18%). At the Si and Ge of a channel, its barriers counted from H₂ in the gas were on average 0.33 eV too low (21%), and its energies to free an H atom 0.48 eV too high (18%). Some of the measured barriers count from H₂ dissolved in the oxide, which could move that first error by 0.1 eV (6%) either way. Those are all in Si, SiGe, SiC or SiO₂, and no other material's, passivant's or step's energy was checked."], "members": [{"member": "a dangling bond on C, backed by three Si, at H185, 0.8 Å into the 4H-SiC from interface 2, the C face, (000-1), of 4H-SiC under SiO₂", "HSE06": 2.41, "HISS": 2.47, "r²SCAN": 2.32, "r²SCAN+rVV10": 2.28, "RPBE": 2.39}, {"member": "a dangling bond on C, backed by three Si, at H186, 0.8 Å into the 4H-SiC from interface 2, the C face, (000-1), of 4H-SiC under SiO₂", "note": "In HSE06 the program warned that an end may lie above its minimum, which would make the barrier from it too low. In r²SCAN another route's start, with the reactants placed otherwise, lies 0.11 eV under this one's, so the barrier from there is that much higher.", "HSE06": 2.34, "HISS": 2.43, "r²SCAN": 2.36, "r²SCAN+rVV10": 2.33, "RPBE": 2.25}, {"member": "a dangling bond on C, backed by three Si, at H187, 0.8 Å into the 4H-SiC from interface 2, the C face, (000-1), of 4H-SiC under SiO₂", "note": "In HSE06 the program warned that an end may lie above its minimum, which would make the barrier from it too low. In HSE06 the path passes a well of at least 1.32 eV, so it is more than one step, and only one of its tops was climbed. In HSE06 the path dips at least 1.32 eV under its end on that side of the top, so the barrier from that dip is higher.", "HSE06": 2.33, "HISS": 2.45, "r²SCAN": 2.29, "r²SCAN+rVV10": 2.26, "RPBE": 2.11}, {"member": "a dangling bond on Si, backed by three C, at H183, 0.8 Å into the 4H-SiC from interface 1, the Si face, (0001), of 4H-SiC under SiO₂", "HSE06": 0.0, "HISS": -0.01, "r²SCAN": -0.08, "r²SCAN+rVV10": -0.09, "RPBE": 0.04}, {"member": "a dangling bond on Si, backed by three O, at H189, 4.6 Å into the amorphous SiO₂ from interface 1, the Si face, (0001), of 4H-SiC under SiO₂", "HSE06": -0.69, "HISS": -0.73, "r²SCAN": -0.75, "r²SCAN+rVV10": -0.74, "RPBE": -0.65}], "agreement": {"margin": 0.05, "all methods": {"on_each_member's_sign": {"agree": 4, "disagree": 0, "too_close_to_tell": 1}, "on_each_pair's_order": {"agree": 7, "disagree": 0, "too_close_to_tell": 3}}, "HISS against HSE06": {"on_each_member's_sign": {"agree": 4, "disagree": 0, "too_close_to_tell": 1}, "on_each_pair's_order": {"agree": 7, "disagree": 0, "too_close_to_tell": 3}, "mean_difference": 0.044, "mean_absolute_difference_as_percent_of_the_mean_size": 4.1, "mean_absolute_difference_in_changes_between_members_as_percent_of_their_mean_size": 4.9}, "r²SCAN against HSE06": {"on_each_member's_sign": {"agree": 4, "disagree": 0, "too_close_to_tell": 1}, "on_each_pair's_order": {"agree": 7, "disagree": 0, "too_close_to_tell": 3}, "mean_difference": -0.05, "mean_absolute_difference_as_percent_of_the_mean_size": 3.7, "mean_absolute_difference_in_changes_between_members_as_percent_of_their_mean_size": 3.0}, "r²SCAN+rVV10 against HSE06": {"on_each_member's_sign": {"agree": 4, "disagree": 0, "too_close_to_tell": 1}, "on_each_pair's_order": {"agree": 7, "disagree": 0, "too_close_to_tell": 3}, "mean_difference": -0.07, "mean_absolute_difference_as_percent_of_the_mean_size": 4.5, "mean_absolute_difference_in_changes_between_members_as_percent_of_their_mean_size": 3.3}, "RPBE against HSE06": {"on_each_member's_sign": {"agree": 4, "disagree": 0, "too_close_to_tell": 1}, "on_each_pair's_order": {"agree": 9, "disagree": 0, "too_close_to_tell": 1}, "mean_difference": -0.05, "mean_absolute_difference_as_percent_of_the_mean_size": 5.3, "mean_absolute_difference_in_changes_between_members_as_percent_of_their_mean_size": 7.6}}}, {"quantity": "the top's height over the separated reactants, with the site neutral, any molecule in the gas and any carrier at the band edge of 4H-SiC, in eV", "methods_and_checks": ["Plane-wave PAW DFT, with waves that fade out about a cutoff of 510 eV and end at 561, the one k-point (¼, ¼, ¼) and 0.01 eV of Gaussian smearing. A learned potential proposed each route, and r²SCAN and HSE06 each relaxed its ends and its elastic band, unless a member's note says otherwise. The other hybrids are single points on HSE06's path, and the other functionals on r²SCAN's. Each member has its own lowest route, so the partner atoms can differ, as well as what the series changes. A route has a start and an end. Each is this route's own local minimum, with the reactants or the products side by side, and their lowest form can lie well under it. Against 10 measured activation energies of H₂'s reaction with dangling bonds and of the H's loss, with zero-point terms, HSE06 was 0.35 eV off on average (16% of their size). That missed our marks, but beat predicting no change between like cases. The others' mean misses were: HISS 0.36 eV (17%), r²SCAN 0.39 eV (18%). At the Si and Ge of a channel, its barriers counted from H₂ in the gas were on average 0.33 eV too low (21%), and its energies to free an H atom 0.48 eV too high (18%). Some of the measured barriers count from H₂ dissolved in the oxide, which could move that first error by 0.1 eV (6%) either way. Those are all in Si, SiGe, SiC or SiO₂, and no other material's, passivant's or step's energy was checked."], "members": [{"member": "a dangling bond on C, backed by three Si, at H185, 0.8 Å into the 4H-SiC from interface 2, the C face, (000-1), of 4H-SiC under SiO₂", "HSE06": 6.3, "HISS": 6.6, "r²SCAN": 5.68, "r²SCAN+rVV10": 5.41, "RPBE": 6.39}, {"member": "a dangling bond on C, backed by three Si, at H186, 0.8 Å into the 4H-SiC from interface 2, the C face, (000-1), of 4H-SiC under SiO₂", "note": "In HSE06 the program warned that an end may lie above its minimum, which would make the barrier from it too low. In r²SCAN another route's start, with the reactants placed otherwise, lies 0.11 eV under this one's, so the barrier from there is that much higher.", "HSE06": 6.34, "HISS": 6.57, "r²SCAN": 5.95, "r²SCAN+rVV10": 5.69, "RPBE": 6.55}, {"member": "a dangling bond on C, backed by three Si, at H187, 0.8 Å into the 4H-SiC from interface 2, the C face, (000-1), of 4H-SiC under SiO₂", "note": "In HSE06 the program warned that an end may lie above its minimum, which would make the barrier from it too low. In HSE06 the path passes a well of at least 1.32 eV, so it is more than one step, and only one of its tops was climbed. In HSE06 the path dips at least 1.32 eV under its end on that side of the top, so the barrier from that dip is higher.", "HSE06": 5.46, "HISS": 5.68, "r²SCAN": 5.05, "r²SCAN+rVV10": 4.79, "RPBE": 5.66}, {"member": "a dangling bond on Si, backed by three C, at H183, 0.8 Å into the 4H-SiC from interface 1, the Si face, (0001), of 4H-SiC under SiO₂", "HSE06": 1.89, "HISS": 1.92, "r²SCAN": 1.51, "r²SCAN+rVV10": 1.26, "RPBE": 2.14}, {"member": "a dangling bond on Si, backed by three O, at H189, 4.6 Å into the amorphous SiO₂ from interface 1, the Si face, (0001), of 4H-SiC under SiO₂", "HSE06": 1.78, "HISS": 1.89, "r²SCAN": 1.53, "r²SCAN+rVV10": 1.33, "RPBE": 1.93}], "agreement": {"margin": 0.05, "all methods": {"on_each_member's_sign": {"agree": 5, "disagree": 0}, "on_each_pair's_order": {"agree": 8, "disagree": 1, "too_close_to_tell": 1}}, "HISS against HSE06": {"on_each_member's_sign": {"agree": 5, "disagree": 0}, "on_each_pair's_order": {"agree": 8, "disagree": 0, "too_close_to_tell": 2}, "mean_difference": 0.178, "mean_absolute_difference_as_percent_of_the_mean_size": 4.1, "mean_absolute_difference_in_changes_between_members_as_percent_of_their_mean_size": 4.9}, "r²SCAN against HSE06": {"on_each_member's_sign": {"agree": 5, "disagree": 0}, "on_each_pair's_order": {"agree": 8, "disagree": 0, "too_close_to_tell": 2}, "mean_difference": -0.41, "mean_absolute_difference_as_percent_of_the_mean_size": 9.4, "mean_absolute_difference_in_changes_between_members_as_percent_of_their_mean_size": 5.7}, "r²SCAN+rVV10 against HSE06": {"on_each_member's_sign": {"agree": 5, "disagree": 0}, "on_each_pair's_order": {"agree": 8, "disagree": 1, "too_close_to_tell": 1}, "mean_difference": -0.658, "mean_absolute_difference_as_percent_of_the_mean_size": 15.1, "mean_absolute_difference_in_changes_between_members_as_percent_of_their_mean_size": 6.8}, "RPBE against HSE06": {"on_each_member's_sign": {"agree": 5, "disagree": 0}, "on_each_pair's_order": {"agree": 9, "disagree": 0, "too_close_to_tell": 1}, "mean_difference": 0.18, "mean_absolute_difference_as_percent_of_the_mean_size": 4.1, "mean_absolute_difference_in_changes_between_members_as_percent_of_their_mean_size": 2.8}}}]}